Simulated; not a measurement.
{"formula": "Zn2RhO4", "space_group": "P4_122", "property": "relaxed structure and formation energy", "method": {"name": "r²SCAN", "program": "dft", "known_error": "On oxides and halides in our tests, it missed measured formation enthalpies by 0.07 eV per atom and volumes by 1% on average. Its competing phases and elements may have used any of our builds. Put on one zero, their energies agreed within 0.13 meV per atom in nine of ten, but about one magnetic run in fifty ended in another state."}, "notes": ["A learned potential took the relaxation's first steps, and DFT finished it. No distortion of lower symmetry was looked for, except any that an order of spins or orbitals brings, so the crystal may be unstable against one.", "The hull is built from a list of measured and predicted phases of these elements, in the same method. Most of those were relaxed by a learned potential and then loosely by DFT, which in a few left the potential's cell as it was.", "In our tests the cohesive energies of 22 transition metals missed by 0.4 eV per atom on average, and a compound carries its elements' errors in proportion.", "A label such as Zn1 counts that element's sites, in the structure's order.", "The formation energy is relative to hcp Zn, fcc Rh and O₂ molecules.", "Our list of phases has no other structure of this formula, so none was compared.", "Without a U, r²SCAN can turn an insulating oxide or halide with moments into a metal.", "The calculation leaves out spin–orbit coupling, which is strong on Rh, and can change or remove the moments, and with them the order and any gap.", "r²SCAN can give a metal moments that are too large, or that the real one lacks, and can choose the wrong order."], "caution": "Some of these results are doubtful; see the notes after them.", "structure": {"cell": {"a": 5.989, "c": 8.5}, "sites": [["Zn", "4a", 0, 0.2396, 0], ["Zn", "4c", 0.2519, 0.2519, 0.375], ["Rh", "4b", 0.5, 0.2471, 0], ["O", "8d", 0.0164, 0.2633, 0.7575], ["O", "8d", 0.2615, 0.4808, 0.9875]], "relaxed_in": "r²SCAN", "before_relaxation": {"source": "a calculated one from the Alexandria database", "space_group": "P4_122", "cell": {"a": 6.101, "c": 8.588}, "sites": [["Zn", "4a", 0, 0.2378, 0], ["Zn", "4c", 0.2522, 0.2522, 0.375], ["Rh", "4b", 0.5, 0.2467, 0], ["O", "8d", 0.0175, 0.2627, 0.7557], ["O", "8d", 0.2601, 0.4805, 0.9865]]}}, "values": {"formation_energy_eV_per_atom": -1.289, "energy_above_hull_meV_per_atom": 55, "cohesive_energy_eV_per_atom": 4.11, "band_gap_eV": 0.0, "states_at_fermi_level_per_eV_per_atom": 0.16, "unenhanced_sommerfeld_coefficient_mJ_per_K2_per_mol_of_atoms": 0.39, "density_g_per_cm3": 6.48, "volume_Å3_per_atom": 10.89, "magnetic_order": "ferromagnetic", "kind_of_order_is_decided_in_this_method": false, "net_moment_μB_per_formula_unit": 1.0, "dimensions_of_bonding": 3, "is_polar": false, "nearest_neighbours_Å": {"Zn–O": 1.96, "Rh–O": 1.98}, "neighbours": {"Zn1": "6 O (4 at 2.07 and 2 at 2.13 Å) [ZnO₆ octahedron, angles 82 to 99°]", "Zn2": "4 O (2 at 1.96 and 2 at 1.98 Å) [ZnO₄ tetrahedron]", "Rh": "6 O (2 at 1.98, 2 at 2.00 and 2 at 2.02 Å) [RhO₆ octahedron, angles 83 to 96°]", "O1": "3 Zn (1 at 1.96 and 2 at 2.07 Å) and 1 Rh at 1.98 Å", "O2": "2 Zn at 1.98 and 2.13 Å and 2 Rh at 2.00 and 2.02 Å"}, "shortest_distances_of_other_pairs_Å": {"Zn–Zn": 2.94, "Zn–Rh": 2.99, "Rh–Rh": 3.02}, "lowest_mixture_of_other_formulas": [{"formula": "ZnO", "space_group": "P6_3mc", "share_of_atoms": 0.571, "formation_energy_eV_per_atom": -1.636, "structure_is_from": "the Materials Project"}, {"formula": "RhO2", "space_group": "P4_2/mnm", "share_of_atoms": 0.429, "formation_energy_eV_per_atom": -0.956, "structure_is_from": "the Materials Project"}], "energy_above_that_mixture_meV_per_atom": 55}, "notes_on_the_results": {"notes": ["The states at the Fermi level are averaged over about 0.1 eV. Its bands overlap so little that this average may be what gives it most of them, so they and the Sommerfeld coefficient are only rough.", "Another state ties with parallel spins, which are shown by convention.", "Through its 6 O, Zn1 shares edges with 2 Zn and 4 Rh, and corners with 6 Zn (Zn–O–Zn 119 to 122°). Through its 4 O, Zn2 shares corners with 6 Zn (Zn–O–Zn 119 to 122°) and 6 Rh. Through its 6 O, Rh shares edges with 4 Zn and 2 Rh, and corners with 6 Zn.", "The magnetic order is undecided, since the lowest states are too close to rank with confidence.", "The gap depends on the order: in r²SCAN and on the same k-points, another state, with opposed spins and no net moment, has a gap of 0.34 eV.", "It has no gap, as the valence and conduction bands overlap, by at least 0.03 eV."]}, "run_times": {"relaxation_and_ground_state": ["The learned potential PET-MAD, first guess at the structure, which DFT may not use (28 atoms): 12 s on 4 vCPUs (AMD EPYC).", "r²SCAN single point, 3 runs (28 atoms): from 20 s (64 k-points, light settings) to 36 s (64 k-points, spin-polarised, light settings) on 4 vCPUs (AMD EPYC), summing to 88 s.", "r²SCAN single point, 10 runs (spin-polarised): from 16 s (28 atoms, 64 k-points, light settings) to 97 s (56 atoms, 144 k-points) on 16 vCPUs (AMD EPYC), summing to 5.2 min.", "r²SCAN relaxation, 2 runs (spin-polarised): 40 s (56 atoms, 36 k-points, 5 steps) and 56 s (28 atoms, 150 k-points, 7 steps) on 16 vCPUs (AMD EPYC).", "r²SCAN single point with band energies, 4 runs (28 atoms, 288 k-points, spin-polarised): from 39 s (bands at 16 k-points) to 2.5 min (bands at 260 k-points) on 16 vCPUs (AMD EPYC), summing to 4.8 min.", "Together these used 3.2 vCPU-hours."]}}